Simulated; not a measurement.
{"material": "amorphous SiO₂/largely crystalline HfO₂ with an oxide layer of 75% Tm and 25% Po", "family": "dipole layers between amorphous silica and largely crystalline hafnia", "design": {"dopant": "Po", "codopant": "Tm", "share": 75}, "added_cations_1e14_per_cm2": {"Po": 1.81, "Tm": 5.44}, "method": "Learned potentials made this structure. NEP89 quenched the two films, and PET-MAD relaxed them, and then, with every mass set to 25 u, melted the middle of the stack at 5000 K, held it at 3200 K for 4.5 ps, cooled it to 1400 K in 9 ps and then to 100 K, and relaxed it. r²SCAN in our DFT code at 500 eV (PAW, Γ point, dipole correction) then relaxed it for up to 12 steps, towards 0.12 eV/Å. Atoms tagged 0 stayed where the potentials put them, and those tagged 2 moved as one body. The undoped stacks' and crystalline oxides' values were calculated beforehand in our DFT code, with the same PAW files. A threshold shift is the vacuum step of a blank, which is the same stack with a layer of HfO₂, less this stack's. The learned potential is poor for open 4f shells, so it melted Lu in place of Tm, and only the DFT relaxation tells the two apart. There Tm is trivalent, with its 4f electrons held in the core, so their levels are left out of the gap.", "check_against_measurements": "This method missed its check: for six elements, differences between mean shifts were 0.32 V off, where 0.25 was allowed and predicting no change gives 0.44. That supports a large change's direction, and not its size. The other quantities are unchecked. No measured shift was compared for Po. No measured shift was compared for Tm.", "limits": "There is no silicon channel, gate metal or fixed charge, and the layer was put at the interface by hand. The potentials have no explicit long-range electrostatics. PET-MAD's energies favour large dipoles more than r²SCAN's do, so it probably exaggerates differences between layers. The slab's free faces can set its gap. The melt's height is fixed by an assumed volume for each oxide, which the added thickness mostly repeats.", "note": "This is one small glass. Its step scatters from glass to glass by 0.6 to 1.2 V, depending on the layer, so only the mean of many is a prediction. A state's shares are as our DFT code divides it among the atoms, and another division would give other shares.", "caution": "Some of these results are doubtful; see the notes after them.", "zero_of_the_shifts": "The blank only adds HfO₂ to HfO₂, which should shift nothing, yet its vacuum step lies 0.26 ± 0.05 V from that of the stack with no layer, for an unknown cause. So the zero of these shifts is unsure by about that much, and those from the blank were mostly more negative than the measured ones.", "threshold_shift_of_all_cells_V": {"mean": -0.529, "standard_error": 0.073, "cells": 125, "mean_from_the_stack_with_no_layer": -0.262}, "r2SCAN": {"vacuum_step_hafnia_less_silica_eV": -2.557, "slab_gap_eV": 3.458, "highest_filled_state_shares": {"Si": 0.02, "O": 0.95, "Hf": 0.01, "Tm": 0.01, "Po": 0.01}, "lowest_empty_state_shares": {"Si": 0.0, "O": 0.43, "Hf": 0.55, "Tm": 0.0, "Po": 0.02}, "threshold_shift_V": 0.691, "largest_force_left_eV_per_angstrom": 0.362, "dopants": {"Po": {"effective_coordination_number": 3.39, "oxygen_bond_angstrom": 2.041, "share_of_its_oxygens_on_Si": 0.5, "share_of_its_oxygens_on_Hf": 0.17}, "Tm": {"effective_coordination_number": 4.76, "oxygen_bond_angstrom": 2.169, "share_of_its_oxygens_on_Si": 0.56, "share_of_its_oxygens_on_Hf": 0.48}}, "Si_O_Si_bridges": 38, "oxygens_on_one_Si": 20, "O_O_bonds": 0}, "structure_from_the_learned_potentials": {"cell_angstrom": [10.5, 10.5, 29.0], "elements": "Si O O O O Si O Si O O O O O O O O Si O O O O Si Si O Si Si Si Si O O O O O O O O O Si O O O Si Si O O O Si O Si Si Si Si O O Si O O O O O O O Si Si O O Si Si O Si O O O O O O O Hf O O O O O O Hf Hf Hf Hf Hf Hf Hf O O Hf Hf Hf Hf Hf Hf Hf Hf Hf Hf O O O O O Hf O O O Hf O O Hf O O O O O O O O O O O O O Hf O O Hf O O O O O Hf O O O O O O Tm Tm Tm O Tm O O O O Tm O O O Tm Po O Po O O O", "tags": "000001100110010111111111100010001000000110111110011101001001010011111110221112121112121112222121111112212212211121221112221222122211222211122112111111111111111111111", "positions_angstrom": [[9.438, 1.567, 7.241], [3.667, 6.087, 7.401], [10.252, 8.343, 5.621], [7.912, 2.169, 7.394], [0.241, 3.894, 8.523], [10.309, 9.047, 11.659], [6.884, 3.248, 13.851], [0.986, 3.529, 7.149], [6.335, 0.138, 7.156], [5.618, 5.226, 11.717], [4.256, 9.097, 14.271], [3.45, 8.221, 8.924], [4.907, 9.695, 5.264], [8.047, 0.969, 13.025], [9.073, 8.654, 8.12], [3.145, 6.341, 11.259], [2.111, 5.117, 11.28], [6.138, 10.351, 10.735], [0.754, 5.436, 10.543], [3.253, 2.393, 12.7], [0.947, 8.824, 12.744], [4.756, 6.39, 11.09], [6.673, 1.816, 13.145], [1.422, 5.207, 15.852], [10.015, 4.895, 9.616], [6.342, 1.71, 7.511], [2.511, 9.424, 8.334], [1.383, 8.343, 5.824], [8.959, 8.887, 12.584], [2.467, 2.821, 7.272], [5.47, 8.047, 7.204], [5.261, 2.635, 6.695], [0.49, 4.021, 18.179], [9.355, 0.16, 6.461], [1.267, 4.969, 6.475], [10.402, 2.577, 6.386], [9.43, 6.233, 8.861], [3.481, 10.419, 5.676], [10.253, 1.352, 8.635], [1.747, 10.265, 9.441], [5.209, 6.582, 9.535], [2.72, 5.62, 6.154], [7.661, 6.684, 14.757], [1.682, 4.721, 12.841], [6.024, 1.96, 9.061], [5.055, 7.703, 12.133], [2.904, 2.382, 11.108], [7.583, 8.795, 5.876], [6.082, 9.27, 6.341], [5.614, 1.311, 10.463], [4.901, 7.679, 13.803], [9.067, 7.688, 9.413], [2.229, 6.995, 5.391], [10.168, 0.086, 11.024], [9.071, 9.065, 6.532], [2.196, 9.582, 5.106], [3.98, 1.398, 10.464], [1.453, 8.596, 7.43], [3.56, 4.339, 5.488], [7.715, 7.76, 10.26], [3.37, 10.364, 7.316], [10.327, 8.112, 10.358], [4.518, 7.212, 8.213], [3.714, 2.834, 6.175], [6.503, 7.778, 14.169], [8.911, 4.243, 10.587], [4.969, 10.402, 14.952], [0.182, 5.092, 16.905], [1.38, 1.93, 10.758], [0.594, 0.795, 9.897], [9.263, 3.039, 14.68], [3.457, 1.497, 5.245], [0.326, 9.905, 21.868], [3.83, 2.131, 22.076], [9.213, 4.901, 16.4], [3.912, 7.448, 17.551], [5.657, 3.501, 20.326], [7.328, 0.659, 23.457], [8.63, 3.216, 20.104], [7.324, 9.905, 21.87], [3.746, 2.259, 19.175], [2.4, 5.914, 19.678], [10.221, 0.256, 14.772], [5.576, 7.066, 23.888], [7.326, 4.687, 19.765], [3.828, 0.657, 23.455], [3.869, 4.267, 19.66], [8.246, 1.379, 18.946], [7.679, 3.543, 15.947], [2.077, 8.496, 22.352], [9.077, 3.249, 22.372], [9.075, 4.623, 23.841], [2.078, 1.809, 23.892], [1.421, 2.035, 18.831], [5.577, 8.496, 22.352], [0.625, 9.81, 19.703], [0.501, 5.267, 19.762], [4.282, 2.062, 17.186], [6.188, 9.505, 18.06], [3.764, 7.458, 19.507], [4.217, 0.439, 20.007], [7.326, 5.916, 23.467], [3.826, 5.916, 23.466], [5.165, 8.889, 19.991], [9.076, 7.065, 23.887], [5.575, 9.87, 23.819], [9.617, 8.478, 19.857], [2.075, 4.623, 23.841], [5.578, 3.248, 22.373], [4.21, 0.0, 18.085], [1.084, 10.474, 17.896], [10.142, 1.137, 19.572], [0.326, 5.915, 23.465], [5.154, 5.942, 19.554], [3.825, 4.656, 21.887], [0.328, 0.659, 23.455], [8.959, 5.968, 19.561], [5.656, 0.716, 13.742], [8.297, 6.049, 13.428], [0.326, 4.657, 21.886], [5.576, 4.624, 23.841], [7.327, 4.658, 21.886], [2.158, 8.523, 20.221], [0.327, 2.134, 22.077], [9.08, 9.868, 23.82], [2.076, 7.065, 23.886], [0.262, 6.517, 17.827], [3.827, 7.379, 22.07], [0.326, 7.379, 22.069], [9.077, 8.495, 22.352], [8.68, 7.572, 15.73], [8.186, 9.77, 18.149], [2.079, 3.248, 22.372], [9.078, 1.808, 23.894], [7.326, 7.379, 22.069], [7.329, 2.134, 22.078], [4.069, 4.252, 17.638], [3.757, 0.814, 15.532], [8.852, 7.642, 18.167], [5.58, 1.808, 23.894], [2.078, 9.87, 23.821], [1.852, 3.54, 20.245], [2.18, 0.682, 20.183], [3.822, 9.904, 21.867], [2.231, 2.194, 17.032], [10.129, 8.678, 14.433], [2.524, 7.065, 15.972], [7.001, 8.861, 11.804], [6.224, 2.306, 11.639], [7.506, 4.58, 12.132], [6.297, 0.775, 19.28], [8.409, 2.146, 17.246], [1.345, 2.236, 14.574], [2.954, 3.908, 10.59], [1.627, 0.355, 15.894], [1.381, 8.693, 15.635], [5.854, 2.619, 16.226], [5.961, 9.934, 16.134], [5.532, 5.826, 17.223], [2.692, 3.64, 14.233], [6.99, 4.433, 17.886], [9.974, 1.75, 13.404], [6.87, 7.501, 18.026], [4.041, 6.549, 14.559], [6.784, 5.547, 15.527]]}, "structure_after_r2SCAN": {"cell_angstrom": [10.5, 10.5, 29.0], "elements": "Si O O O O Si O Si O O O O O O O O Si O O O O Si Si O Si Si Si Si O O O O O O O O O Si O O O Si Si O O O Si O Si Si Si Si O O Si O O O O O O O Si Si O O Si Si O Si O O O O O O O Hf O O O O O O Hf Hf Hf Hf Hf Hf Hf O O Hf Hf Hf Hf Hf Hf Hf Hf Hf Hf O O O O O Hf O O O Hf O O Hf O O O O O O O O O O O O O Hf O O Hf O O O O O Hf O O O O O O Tm Tm Tm O Tm O O O O Tm O O O Tm Po O Po O O O", "tags": "000001100110010111111111100010001000000110111110011101001001010011111110221112121112121112222121111112212212211121221112221222122211222211122112111111111111111111111", "positions_angstrom": [[9.438, 1.567, 7.241], [3.667, 6.087, 7.401], [10.252, 8.343, 5.621], [7.912, 2.169, 7.394], [0.241, 3.894, 8.523], [10.417, 9.107, 11.582], [6.827, 3.342, 13.751], [0.986, 3.529, 7.149], [6.335, 0.138, 7.156], [6.095, 5.405, 11.747], [4.384, 9.137, 14.279], [3.45, 8.221, 8.924], [4.907, 9.695, 5.264], [8.083, 1.193, 12.688], [9.073, 8.654, 8.12], [3.477, 6.254, 11.393], [2.322, 5.168, 11.164], [6.135, 10.368, 10.596], [1.094, 5.618, 10.268], [3.219, 2.37, 12.656], [1.073, 8.812, 12.634], [5.074, 6.423, 11.117], [6.66, 1.95, 12.976], [1.569, 5.388, 15.672], [10.213, 4.995, 9.614], [6.342, 1.71, 7.511], [2.511, 9.424, 8.334], [1.383, 8.343, 5.824], [9.084, 9.087, 12.534], [2.467, 2.821, 7.272], [5.47, 8.047, 7.204], [5.261, 2.635, 6.695], [0.625, 4.21, 18.009], [9.355, 0.16, 6.461], [1.267, 4.969, 6.475], [10.402, 2.577, 6.386], [9.43, 6.233, 8.861], [3.481, 10.419, 5.676], [10.253, 1.352, 8.635], [1.775, 10.285, 9.439], [5.29, 6.607, 9.515], [2.72, 5.62, 6.154], [7.901, 6.913, 14.791], [1.708, 4.764, 12.665], [5.99, 2.016, 9.03], [5.245, 7.764, 12.179], [2.942, 2.387, 11.046], [7.583, 8.795, 5.876], [6.082, 9.27, 6.341], [5.543, 1.31, 10.382], [5.124, 7.751, 13.836], [9.088, 7.703, 9.41], [2.229, 6.995, 5.391], [10.271, 0.152, 11.005], [9.071, 9.065, 6.532], [2.196, 9.582, 5.106], [3.913, 1.321, 10.377], [1.453, 8.596, 7.43], [3.56, 4.339, 5.488], [7.783, 7.831, 10.321], [3.37, 10.364, 7.316], [10.373, 8.143, 10.312], [4.518, 7.212, 8.213], [3.714, 2.834, 6.175], [6.719, 7.961, 14.207], [9.31, 4.383, 10.81], [5.072, 10.509, 14.851], [0.328, 5.265, 16.724], [1.394, 2.034, 10.682], [0.657, 0.854, 9.848], [9.233, 3.366, 14.14], [3.457, 1.497, 5.245], [0.475, 10.162, 21.683], [3.979, 2.388, 21.891], [9.387, 4.998, 16.184], [4.074, 7.687, 17.444], [5.795, 3.727, 20.145], [7.478, 0.916, 23.272], [8.725, 3.448, 19.893], [7.474, 10.162, 21.684], [3.886, 2.484, 18.995], [2.536, 6.149, 19.512], [10.247, 0.364, 14.58], [5.726, 7.323, 23.702], [7.43, 4.954, 19.563], [3.977, 0.914, 23.27], [4.006, 4.484, 19.468], [8.371, 1.628, 18.758], [7.814, 3.664, 15.767], [2.226, 8.753, 22.167], [9.226, 3.506, 22.187], [9.224, 4.88, 23.656], [2.227, 2.066, 23.707], [1.525, 2.26, 18.638], [5.726, 8.753, 22.167], [0.76, 10.046, 19.539], [0.643, 5.487, 19.576], [4.401, 2.217, 17.024], [6.314, 9.704, 17.962], [3.928, 7.662, 19.388], [4.326, 0.682, 19.843], [7.475, 6.172, 23.282], [3.975, 6.173, 23.281], [5.328, 9.107, 19.863], [9.225, 7.322, 23.702], [5.724, 10.127, 23.634], [9.77, 8.716, 19.744], [2.224, 4.88, 23.656], [5.727, 3.504, 22.188], [4.315, 0.19, 17.948], [1.175, 10.721, 17.723], [10.251, 1.364, 19.409], [0.476, 6.172, 23.28], [5.312, 6.141, 19.373], [3.974, 4.912, 21.702], [0.477, 0.916, 23.27], [9.112, 6.185, 19.404], [5.824, 0.698, 13.611], [8.786, 6.483, 13.536], [0.475, 4.914, 21.701], [5.726, 4.881, 23.656], [7.476, 4.914, 21.701], [2.324, 8.782, 20.039], [0.476, 2.391, 21.892], [9.229, 10.125, 23.635], [2.225, 7.322, 23.7], [0.42, 6.689, 17.64], [3.976, 7.636, 21.885], [0.475, 7.636, 21.884], [9.226, 8.751, 22.167], [8.831, 7.775, 15.85], [8.305, 9.979, 18.05], [2.228, 3.505, 22.187], [9.227, 2.065, 23.709], [7.476, 7.635, 21.884], [7.478, 2.39, 21.893], [4.173, 4.49, 17.46], [3.866, 0.972, 15.361], [8.958, 7.873, 18.052], [5.729, 2.065, 23.709], [2.227, 10.127, 23.636], [1.989, 3.768, 20.061], [2.295, 0.937, 20.016], [3.971, 10.161, 21.682], [2.361, 2.397, 16.846], [10.252, 8.705, 14.306], [2.652, 7.266, 15.905], [7.104, 9.065, 11.808], [6.013, 2.341, 11.557], [7.993, 4.817, 12.386], [6.417, 1.026, 19.09], [8.634, 2.305, 17.014], [1.266, 2.447, 14.481], [3.116, 3.901, 10.523], [1.681, 0.552, 15.701], [1.503, 8.883, 15.51], [6.0, 2.791, 16.152], [6.083, 10.135, 16.047], [5.625, 6.023, 16.981], [2.689, 3.73, 14.088], [7.131, 4.651, 17.689], [10.016, 1.826, 13.15], [6.988, 7.694, 17.913], [4.365, 6.617, 14.698], [7.012, 5.678, 15.335]]}, "notes_on_the_results": {"known_limit": "Where our DFT code holds a lanthanide's 4f shell in the core, it uses pslibrary's PAW files with an added f projector. That projector was set by agreement with VASP, so a repeat in VASP isn't wholly independent. "}, "run_times": ["melt and quench of 2 cells with the learned potential PET-MAD, 64 runs (165 atoms): 2,279 to 7,648 s each on 4 vCPUs (AMD EPYC, Intel Xeon).", "r²SCAN relaxation in our DFT code, 127 runs (165 atoms): 363 to 1,879 s each on 16 vCPUs (AMD EPYC, Intel Xeon).", "HSE06 single point in our DFT code, 4 runs (165 atoms): 775 to 1,304 s each on 16 vCPUs (AMD EPYC, Intel Xeon)."]}